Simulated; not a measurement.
{"formula": "AgCoSe2", "space_group": "R3m", "property": "electric field gradients and quadrupole couplings", "method": {"name": "r²SCAN", "program": "dft", "known_error": "In our tests on 74 crystals, 83 quadrupole couplings of various elements lay typically 10% from the measured ones, and within 25% four times in five, though small ones can be far off."}, "notes": ["The gradients are for atoms at rest. Vzz is the tensor's principal value of largest size. A coupling is the size of eQVzz/h, for the isotope's tabulated quadrupole moment Q (Stone, IAEA, INDC(NDS)-0833, 2021). A site's number counts its element's sites in the structure's order.", "The remaining notes are on the crystal's structure and ground state.", "r²SCAN puts Cu's and Ag's filled d levels too high, so such a compound's gap is typically 0.6 to 1.1 eV too narrow, and can close."], "values": {"sites": {"Ag": {"Vzz_1e21_V_per_m2": -10.3, "asymmetry": 0.0}, "Co": {"Vzz_1e21_V_per_m2": 2.81, "asymmetry": 0.0, "Vzz_axis": "along c", "isotope": "59Co", "quadrupole_coupling_size_MHz": 28.5, "highest_NQR_line_MHz": 6.11}, "Se1": {"Vzz_1e21_V_per_m2": 3.44, "asymmetry": 0.0}, "Se2": {"Vzz_1e21_V_per_m2": 4.3, "asymmetry": 0.0}}}, "structure": {"cell": {"a": 3.56, "c": 20.753}, "sites": [["Ag", "3a", 0, 0, 0], ["Co", "3a", 0, 0, 0.1534], ["Se", "3a", 0, 0, 0.426], ["Se", "3a", 0, 0, 0.8777]], "relaxed_in": "r²SCAN", "starting_structure": "a calculated one from the Alexandria database"}, "ground_state": {"method": "r²SCAN", "program": "dft", "energy_above_hull_meV_per_atom": 36, "magnetic_order": "none"}, "notes_on_the_results": {"notes": ["By Löwdin's projections, Co's d orbitals hold 7.81 electrons, and dxy + dx²−y² − (dxz + dyz)/2 − dz² is +0.03, with z along the axis of Vzz. These counts move charge from anions to cations, so they compare only between sites with like neighbours, and to about 0.03 electron. A positive imbalance makes Vzz more positive, but uneven p orbitals, which aren't counted, often outweigh it."]}, "run_times": {"this_property": ["r²SCAN single point with electric field gradients (4 atoms, 578 k-points): 7 s on 4 vCPUs (AMD EPYC).", "r²SCAN single point (4 atoms, 578 k-points): 26 s on 4 vCPUs (Intel Xeon).", "Together these used 2.2 vCPU-minutes."]}}